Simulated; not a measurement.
{"formula": "Ag3IrCl8", "space_group": "C222", "property": "electric field gradients and quadrupole couplings", "method": {"name": "r²SCAN+rVV10", "program": "dft", "known_error": "These runs use the DFT code's usual PAW data, as the ground state did."}, "notes": ["The gradients are for atoms at rest. Vzz is the tensor's principal value of largest size. A coupling is the size of eQVzz/h, for the isotope's tabulated quadrupole moment Q (Stone, IAEA, INDC(NDS)-0833, 2021). A site's number counts its element's sites in the structure's order.", "Spin–orbit coupling is left out, which can move the gradients at and beside Ir. In our tests it moved some heavy elements' by next to nothing, and Bi's in Bi₂Se₃ by over half.", "The gradients are those of the magnetic state, whose order, uneven filling of the orbitals or slight distortion can give a site a gradient or an asymmetry that the structure's symmetry forbids. Where it makes a site's atoms differ, the largest is given. An NQR line leaves out the hyperfine field of that order, which would split it.", "The remaining notes are on the crystal's structure and ground state.", "Without a U, r²SCAN+rVV10 can turn an insulating oxide or halide with moments into a metal.", "r²SCAN+rVV10 can give a metal moments that are too large, or that the real one lacks, and can choose the wrong order."], "structure": {"cell": {"a": 6.956, "b": 10.858, "c": 7.581}, "sites": [["Ag", "2a", 0, 0, 0], ["Ag", "4k", 0.25, 0.25, 0.7549], ["Ir", "2d", 0, 0, 0.5], ["Cl", "4g", 0, 0.2267, 0], ["Cl", "4h", 0, 0.2148, 0.5], ["Cl", "8l", 0.2396, -0.003, 0.7154]], "relaxed_in": "r²SCAN+rVV10", "starting_structure": "a calculated one from the Alexandria database"}, "values": {"sites": {"Ag1": {"Vzz_1e21_V_per_m2": 5.93, "asymmetry": 0.34}, "Ag2": {"Vzz_1e21_V_per_m2": -5.34, "asymmetry": 0.33}, "Ir": {"Vzz_1e21_V_per_m2": -6.47, "asymmetry": 0.02, "Vzz_axis": "along b (towards a neighbouring Cl)", "isotope": "191Ir", "quadrupole_coupling_size_MHz": 128, "highest_NQR_line_MHz": 63.8}, "Cl1": {"Vzz_1e21_V_per_m2": -17.8, "asymmetry": 0.22, "isotope": "35Cl", "quadrupole_coupling_size_MHz": 35.1, "highest_NQR_line_MHz": 17.7}, "Cl2": {"Vzz_1e21_V_per_m2": -20.5, "asymmetry": 0.46, "isotope": "35Cl", "quadrupole_coupling_size_MHz": 40.6, "highest_NQR_line_MHz": 21.0}, "Cl3": {"Vzz_1e21_V_per_m2": 17.3, "asymmetry": 0.29, "isotope": "35Cl", "quadrupole_coupling_size_MHz": 34.2, "highest_NQR_line_MHz": 17.3}}}, "ground_state": {"method": "r²SCAN+rVV10", "program": "dft", "energy_above_hull_meV_per_atom": 2, "magnetic_order": "antiferromagnetic"}, "notes_on_the_results": {"notes": ["By Löwdin's projections in the DFT code, Ir's d orbitals hold 7.53 electrons, and dxy + dx²−y² − (dxz + dyz)/2 − dz² is −0.09, with z along the axis of Vzz. These counts move charge from anions to cations, so they compare only between sites with like neighbours, and to about 0.03 electron. A positive imbalance makes Vzz more positive, but uneven p orbitals, which aren't counted, often outweigh it.", "The gradient at Ir is less sure than the known error says.", "At Ag1, Ag2, Cl1, Cl2 and Cl3, a coarser mesh of k-points may change the gradient by up to a quarter, or by 0.04 × 10²¹ V/m² where it is small.", "The remaining notes are on the crystal's structure and ground state.", "Spin–orbit coupling takes the ground state's density of states at the Fermi level from 0.32 to 0.42 per eV per atom."]}, "run_times": {"this_property": ["r²SCAN+rVV10 single point with electric field gradients (24 atoms, 360 k-points, spin-polarised): 4.0 min on 16 vCPUs (Intel Xeon).", "r²SCAN+rVV10 single point with electric field gradients on a coarser k-mesh as a check (24 atoms, 192 k-points, spin-polarised): 4.5 min on 16 vCPUs (Intel Xeon).", "r²SCAN+rVV10 single point (24 atoms, 192 k-points, spin-polarised): 3.6 min on 16 vCPUs (Intel Xeon).", "Together these used 3.2 vCPU-hours."]}}